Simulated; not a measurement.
{"formula": "C15H10ClFO2S", "space_group": "P-1", "property": "Bader charges", "method": {"name": "r²SCAN+rVV10, with Bader's analysis of the density", "program": "our DFT code", "known_error": "In our tests on over 100 crystals, our DFT code's and VASP's mean charges of an element differed by 0.01 e in the median, and by about 0.3 e at most, in perchlorates, where our DFT code's match a calculation with all the electrons."}, "notes": ["Sites are numbered by element in the order of the structure's list, and are given only where an element's atoms differ by 0.05 e or more.", "A Bader charge is not an oxidation state: in a salt it's usually smaller, and in an alloy it also counts how the atoms share the space.", "Our own script averages the atoms' charges, and gives any maximum of the density on a bond between two like atoms of a non-metal or metalloid to those atoms.", "The remaining notes are on the crystal's structure and ground state.", "In a crystal of molecules, the gap in r²SCAN+rVV10 was typically 35 to 45% narrower than by G₀W₀ in our tests."], "structure": {"cell": {"a": 7.299, "b": 8.768, "c": 11.58, "alpha": 73.27, "beta": 68.07, "gamma": 67.44}, "sites": [["C", "2i", 0.1052, 0.3129, 0.2036], ["C", "2i", 0.116, 0.2506, 0.326], ["C", "2i", 0.127, 0.6677, 0.3168], ["C", "2i", 0.2007, 0.205, 0.1161], ["C", "2i", 0.2102, 0.0873, 0.5891], ["C", "2i", 0.2297, 0.0842, 0.3604], ["C", "2i", 0.2479, 0.0178, 0.4866], ["C", "2i", 0.2493, 0.9355, 0.8138], ["C", "2i", 0.256, 0.9507, 0.6889], ["C", "2i", 0.3091, 0.0378, 0.1486], ["C", "2i", 0.315, 0.7744, 0.8764], ["C", "2i", 0.3232, 0.8056, 0.637], ["C", "2i", 0.3277, 0.979, 0.2692], ["C", "2i", 0.3826, 0.6302, 0.8246], ["C", "2i", 0.3858, 0.6447, 0.7012], ["H", "2i", 0.0173, 0.442, 0.1783], ["H", "2i", 0.0304, 0.3325, 0.3959], ["H", "2i", 0.1365, 0.7566, 0.2285], ["H", "2i", 0.194, 0.5392, 0.2992], ["H", "2i", 0.2038, 0.6876, 0.3734], ["H", "2i", 0.2006, 0.0425, 0.8591], ["H", "2i", 0.3805, 0.9548, 0.0797], ["H", "2i", 0.424, 0.8522, 0.2925], ["H", "2i", 0.4285, 0.5089, 0.8821], ["H", "2i", 0.4283, 0.5357, 0.6591], ["O", "2i", 0.2429, 0.3185, 0.6793], ["O", "2i", 0.3147, 0.8464, 0.5156], ["S", "2i", 0.1423, 0.3027, 0.5938], ["Cl", "2i", 0.1858, 0.2778, 0.9628], ["F", "2i", 0.3143, 0.7538, 0.9973]], "relaxed_in": "r²SCAN+rVV10", "starting_structure": "a measured one from the Crystallography Open Database"}, "values": {"mean_charges_e": {"C": 0.08, "H": 0.09, "O": -1.24, "S": 1.38, "Cl": -0.24, "F": -0.7}, "charges_of_unlike_sites_e": {"C1": 0.02, "C2": -0.02, "C3": -0.2, "C4": 0.04, "C5": -0.17, "C6": 0.02, "C7": 0.46, "C8": 0.04, "C9": 0.01, "C10": 0.01, "C11": 0.46, "C12": 0.44, "C13": -0.02, "C14": 0.01, "C15": 0.03, "H1": 0.1, "H2": 0.05, "H3": 0.09, "H4": 0.08, "H5": 0.07, "H6": 0.12, "H7": 0.09, "H8": 0.11, "H9": 0.09, "H10": 0.1, "O1": -1.33, "O2": -1.15}, "mean_basin_volumes_Å3": {"C": 10.0, "H": 6.2, "O": 16.2, "S": 15.5, "Cl": 29.2, "F": 16.9}}, "ground_state": {"method": "r²SCAN+rVV10", "program": "our DFT code", "energy_above_hull_meV_per_atom": 272, "magnetic_order": "none"}, "notes_on_the_results": {"notes": ["The basins leave out 2% of the cell, where the density is under 0.001 electrons per bohr³."]}, "run_times": {"this_property": ["Our DFT code, r²SCAN+rVV10 single point with Bader charges (60 atoms, 60 k-points): 76 s on 16 vCPUs (Intel Xeon)."]}}